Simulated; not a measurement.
{"formula": "Zn2P2Se6", "space_group": "C2/m", "property": "dielectric response", "method": {"name": "r²SCAN perturbation theory for the field, and r²SCAN+rVV10 finite displacements for the vibrations, at 0 K", "program": "dft", "known_error": "In our tests against measurements, in r²SCAN, electronic permittivities of main-group and closed-shell compounds were typically 4% too high (65 crystals), and static ones under 20 were 4% off (85, mostly measured at room temperature)."}, "notes": ["The indices and the reflectance, at normal incidence, hold well below the gap and above the vibrations, and the polarisability is by Clausius and Mossotti's relation. A single permittivity is a mean over directions, and the single index and the reflectance follow from the mean electronic permittivity. The principal indices are listed lowest first, and the birefringence is their spread.", "Tensors have x along a and y in the plane of a and b, and a Born tensor is that of the atom at its site's listed position, with a row for each direction of the field. An element's sites are numbered in the structure's order.", "The listed frequencies are harmonic, at Γ and transverse, with each degenerate set given once. Stability away from Γ wasn't calculated.", "The remaining notes are on the crystal's structure and ground state.", "The gap in r²SCAN+rVV10 is typically 20 to 30% too narrow, by our tests."], "structure": {"cell": {"a": 6.274, "b": 10.868, "c": 7.045, "beta": 106.91}, "sites": [["Zn", "4g", 0, 0.1673, 0], ["P", "4i", 0.4461, 0, 0.8353], ["Se", "4i", 0.2428, 0, 0.2477], ["Se", "8j", 0.25, 0.3311, 0.2487]], "relaxed_in": "r²SCAN+rVV10", "starting_structure": "a calculated one, made by putting other elements into a structure from the Materials Project or the Crystallography Open Database and relaxing it with the learned potential PET-OMat"}, "values": {"static_permittivity": 15.2, "electronic_permittivity": 7.55, "ionic_permittivity": 7.65, "refractive_index": 2.75, "principal_refractive_indices": [2.23, 2.973, 2.975], "birefringence": 0.745, "reflectance_below_the_gap": 0.218, "electronic_polarisability_Å3_per_formula_unit": 37.6, "static_permittivity_tensor": [[20.2, 0, 0.01], [0, 19.8, 0], [0.01, 0, 5.62]], "electronic_permittivity_tensor": [[8.85, 0, -0.02], [0, 8.84, 0], [-0.02, 0, 4.97]], "born_charges_e": [{"site": "Zn", "mean": 2.57, "tensor": [[3.14, 0, -0.01], [0, 3.14, 0], [0.01, 0, 1.41]]}, {"site": "P", "mean": 1.96, "tensor": [[2.68, 0, -0.03], [0, 2.68, 0], [-0.02, 0, 0.51]]}, {"site": "Se1", "mean": -1.52, "tensor": [[-2.27, 0, -0.19], [0, -1.59, 0], [0, 0, -0.69]]}, {"site": "Se2", "mean": -1.5, "tensor": [[-1.78, 0.31, 0.11], [0.3, -2.12, -0.18], [0.01, -0.01, -0.62]]}], "infrared_active_frequencies_cm-1": [91, 93, 107, 108, 111, 120, 152, 154, 196, 311, 434, 435], "permittivity_that_each_adds": [3.22, 3.14, 0.0, 0.0, 0.11, 0.0, 0.31, 0.3, 0.08, 0.03, 0.22, 0.22], "other_optical_frequencies_cm-1": [45, 57, 58, 104, 105, 126, 142, 144, 155, 166, 167, 223, 446, 446, 483], "highest_polar_longitudinal_frequency_cm-1": 452}, "ground_state": {"method": "r²SCAN+rVV10", "program": "dft", "energy_above_hull_meV_per_atom": 0, "magnetic_order": "none"}, "notes_on_the_results": {"notes": ["Light that passes straight through the layers has indices of 2.973 and 2.975, which differ by 0.002.", "For a field straight across the layers the static permittivity is 5.62. Of the 7.65 that the ions add to the mean permittivity, 3.22 comes from the vibration at 91 cm⁻¹ (kinetic energy 70% Zn and 28% Se) and 3.14 from that at 93 cm⁻¹ (72% Zn and 26% Se). The polar vibrations' mean frequency, weighted by what each adds and taken over inverse squares, is 98 cm⁻¹.", "The lowest optical vibration's kinetic energy is 54% Zn and 46% Se, and the highest one's 96% P.", "The structure's symmetry forbids piezoelectricity."]}, "run_times": {"this_property": ["r²SCAN+rVV10 finite-difference Γ-point phonons with their ground state (10 atoms, 80 k-points): 88 s on 16 vCPUs (Intel Xeon).", "r²SCAN DFPT permittivity and Born charges with their ground state (10 atoms, 80 k-points, further k-points of its own for the field's response): 2.3 min on 16 vCPUs (Intel Xeon).", "Together these used 61 vCPU-minutes."]}}